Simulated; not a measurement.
{"formula": "MgPt4Zn8", "space_group": "I4/mmm", "property": "electric field gradients and quadrupole couplings", "method": {"name": "r²SCAN", "program": "dft", "known_error": "These runs use's own PAW data, which differ from the ground state's."}, "notes": ["The gradients are for atoms at rest. Vzz is the tensor's principal value of largest size. A coupling is the size of eQVzz/h, for the isotope's tabulated quadrupole moment Q (Stone, IAEA, INDC(NDS)-0833, 2021). A site's number counts its element's sites in the structure's order.", "Spin–orbit coupling is left out, which can move the gradients at and beside Pt. In our tests it moved some heavy elements' by next to nothing, and Bi's in Bi₂Se₃ by over half.", "We haven't compared a gradient at Pt with measurement, so the known error doesn't cover it."], "caution": "Some of these results are doubtful; see the notes after them.", "structure": {"cell": {"a": 8.618, "c": 5.49}, "sites": [["Mg", "2a", 0, 0, 0], ["Pt", "8f", 0.25, 0.25, 0.25], ["Zn", "8i", 0.3317, 0, 0], ["Zn", "8j", 0.2756, 0.5, 0]], "relaxed_in": "r²SCAN", "starting_structure": "a guess, made by putting other elements into a known structure and scaling its cell"}, "values": {"sites": {"Mg": {"Vzz_1e21_V_per_m2": 0.63, "asymmetry": 0.0, "isotope": "25Mg", "quadrupole_coupling_size_MHz": 3.05, "highest_NQR_line_MHz": 0.915}, "Pt": {"Vzz_1e21_V_per_m2": -18.7, "asymmetry": 0.16, "Vzz_axis": "towards a neighbouring Pt"}, "Zn1": {"Vzz_1e21_V_per_m2": -7.6, "asymmetry": 0.77, "isotope": "67Zn", "quadrupole_coupling_size_MHz": 22.4, "highest_NQR_line_MHz": 6.16}, "Zn2": {"Vzz_1e21_V_per_m2": -8.8, "asymmetry": 0.89, "isotope": "67Zn", "quadrupole_coupling_size_MHz": 26.0, "highest_NQR_line_MHz": 7.0}}}, "ground_state": {"method": "r²SCAN", "program": "dft", "energy_above_hull_meV_per_atom": 86, "magnetic_order": "none"}, "notes_on_the_results": {"notes": ["By Löwdin's projections in the DFT code, Pt's d orbitals hold 9.34 electrons, and dxy + dx²−y² − (dxz + dyz)/2 − dz² is +0.11, with z along the axis of Vzz. These counts move charge from anions to cations, so they compare only between sites with like neighbours, and to about 0.03 electron. A positive imbalance makes Vzz more positive, but uneven p orbitals, which aren't counted, often outweigh it.", "The gradient at Pt is what is left of large parts that cancel.", "At Mg, Zn1 and Zn2, a coarser mesh of k-points may change the gradient by up to a quarter, or by 0.04 × 10²¹ V/m² where it is small.", "Where the asymmetry is near 1, Vzz's sign and axis say little."]}, "run_times": {"this_property": ["r²SCAN single point with electric field gradients (13 atoms, 1,215 k-points): 51 s on 4 vCPUs (Intel Xeon).", "r²SCAN single point with electric field gradients on a coarser k-mesh as a check (13 atoms, 500 k-points): 34 s on 4 vCPUs (Intel Xeon).", "r²SCAN single point (13 atoms, 500 k-points): 31 s on 4 vCPUs (AMD EPYC).", "Together these used 7.7 vCPU-minutes."]}}